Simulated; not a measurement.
{"material": "amorphous SiO₂/largely crystalline HfO₂ with an oxide layer of 50% Rb and 50% Ta", "family": "dipole layers between amorphous silica and largely crystalline hafnia", "design": {"dopant": "Rb", "codopant": "Ta", "share": 50}, "added_cations_1e14_per_cm2": {"Rb": 3.63, "Ta": 3.63}, "method": "Learned potentials made this structure. NEP89 quenched the two films, and PET-MAD relaxed them, and then, with every mass set to 25 u, melted the middle of the stack at 5000 K, held it at 3200 K for 4.5 ps, cooled it to 1400 K in 9 ps and then to 100 K, and relaxed it. r²SCAN at 500 eV (PAW, Γ point, dipole correction) then relaxed it for up to 12 steps, towards 0.12 eV/Å. Atoms tagged 0 stayed where the potentials put them, and those tagged 2 moved as one body. The undoped stacks' and crystalline oxides' values were calculated beforehand in the DFT code, with the same PAW files. A threshold shift is the vacuum step of a blank, which is the same stack with a layer of HfO₂, less this stack's.", "check_against_measurements": "This method missed its check: for six elements, differences between mean shifts were 0.32 V off, where 0.25 was allowed and predicting no change gives 0.44. That supports a large change's direction, and not its size. The other quantities are unchecked. No measured shift was compared for Rb.", "limits": "There is no silicon channel, gate metal or fixed charge, and the layer was put at the interface by hand. The potentials have no explicit long-range electrostatics. PET-MAD's energies favour large dipoles more than r²SCAN's do, so it probably exaggerates differences between layers. The slab's free faces can set its gap. The melt's height is fixed by an assumed volume for each oxide, which the added thickness mostly repeats.", "note": "This is one small glass. Its step scatters from glass to glass by 0.6 to 1.2 V, depending on the layer, so only the mean of many is a prediction. A state's shares are as the DFT code divides it among the atoms, and another division would give other shares.", "zero_of_the_shifts": "The blank only adds HfO₂ to HfO₂, which should shift nothing, yet its vacuum step lies 0.26 ± 0.05 V from that of the stack with no layer, for an unknown cause. So the zero of these shifts is unsure by about that much, and those from the blank were mostly more negative than the measured ones.", "threshold_shift_of_all_cells_V": {"mean": -1.18, "standard_error": 0.084, "cells": 128, "mean_from_the_stack_with_no_layer": -0.916}, "r2SCAN": {"vacuum_step_hafnia_less_silica_eV": -2.262, "slab_gap_eV": 3.03, "highest_filled_state_shares": {"Si": 0.05, "O": 0.93, "Hf": 0.0, "Ta": 0.0, "Rb": 0.01}, "lowest_empty_state_shares": {"Si": 0.0, "O": 0.39, "Hf": 0.38, "Ta": 0.23, "Rb": 0.0}, "threshold_shift_V": 0.646, "largest_force_left_eV_per_angstrom": 0.209, "dopants": {"Rb": {"effective_coordination_number": 5.35, "oxygen_bond_angstrom": 2.93, "share_of_its_oxygens_on_Si": 0.47, "share_of_its_oxygens_on_Hf": 0.37}, "Ta": {"effective_coordination_number": 4.39, "oxygen_bond_angstrom": 1.903, "share_of_its_oxygens_on_Si": 0.11, "share_of_its_oxygens_on_Hf": 0.72}}, "Si_O_Si_bridges": 47, "oxygens_on_one_Si": 3, "O_O_bonds": 0}, "structure_from_the_learned_potentials": {"cell_angstrom": [10.5, 10.5, 29.0], "elements": "Si O Si O O O O O O Si O O O O Si Si O Si O Si O O O O Si O Si Si O O Si O O Si Si Si O O O Si O Si O O O Si Si Si Si O O O O O O O O O O O Si Si O O Si O O Si O O O O Hf O O O O O O O O O O O Hf Hf Hf O Hf O O O O O Hf Hf O O Hf O Hf O O O Hf O O O O Hf Hf O O Hf O O O O Hf Hf O O Hf Hf O O Hf O O Hf O O O Hf Hf O O O Hf O Hf O Hf O O O O Ta Ta Rb O O O Rb Ta O O O O O Rb Rb O Ta", "tags": "11101010110010101110000110000110000010011010110111100110111000100001110011112122211211121222111221212222121122212221211121121112211112211221222211111111111111111111", "positions_angstrom": [[5.216, 9.225, 13.488], [10.396, 1.258, 10.231], [2.746, 8.926, 11.46], [9.895, 1.526, 5.941], [6.403, 2.717, 12.0], [2.95, 8.216, 5.219], [3.846, 8.72, 12.684], [3.954, 6.67, 8.644], [9.099, 2.856, 11.975], [10.121, 1.544, 11.87], [7.539, 0.433, 5.173], [5.524, 9.154, 5.144], [1.611, 7.711, 11.545], [8.316, 4.594, 7.585], [6.629, 9.333, 10.745], [4.426, 3.384, 8.467], [3.864, 1.948, 12.139], [7.229, 4.55, 8.74], [2.226, 2.224, 10.101], [0.412, 2.685, 6.484], [1.203, 8.597, 7.13], [1.874, 0.763, 8.109], [1.94, 2.366, 6.068], [7.432, 5.983, 9.474], [8.172, 6.407, 10.861], [10.326, 4.081, 5.919], [7.068, 9.426, 5.614], [8.041, 10.284, 8.214], [0.317, 2.795, 8.113], [5.681, 8.422, 9.754], [2.388, 1.563, 11.576], [9.375, 7.399, 7.165], [2.1, 6.208, 6.714], [9.219, 7.242, 5.547], [4.06, 9.236, 5.874], [2.875, 1.327, 6.919], [1.132, 2.175, 12.422], [3.12, 4.274, 8.139], [8.546, 5.795, 5.222], [7.721, 3.513, 11.439], [6.379, 9.374, 12.395], [1.636, 7.568, 5.941], [7.752, 7.904, 11.184], [5.764, 4.244, 8.114], [7.647, 3.422, 9.828], [5.235, 1.896, 11.153], [8.265, 1.59, 6.05], [4.332, 8.239, 8.908], [0.672, 7.014, 10.363], [4.764, 2.927, 9.979], [7.754, 10.055, 9.771], [0.289, 7.352, 5.014], [3.415, 0.221, 5.875], [9.85, 6.265, 10.974], [3.21, 8.856, 9.915], [9.588, 9.929, 7.878], [7.739, 5.12, 11.877], [5.595, 0.414, 10.688], [9.727, 0.332, 12.743], [7.849, 1.303, 7.628], [10.303, 8.498, 7.928], [2.657, 5.803, 8.188], [1.532, 6.03, 9.379], [7.112, 9.356, 7.246], [8.732, 4.411, 6.041], [4.313, 8.902, 7.425], [8.168, 8.371, 5.013], [1.002, 1.725, 9.132], [2.196, 10.438, 11.677], [0.066, 8.203, 9.472], [4.19, 2.051, 7.564], [7.878, 3.098, 5.548], [4.092, 9.871, 18.728], [5.647, 2.4, 17.696], [9.554, 5.93, 18.318], [7.483, 8.349, 19.984], [0.676, 4.241, 23.986], [0.804, 9.08, 16.565], [4.178, 4.242, 23.986], [0.678, 9.49, 23.987], [9.43, 1.832, 21.977], [4.137, 0.714, 20.326], [2.481, 8.652, 18.366], [7.678, 9.489, 23.986], [7.811, 9.907, 18.853], [4.365, 3.939, 17.584], [5.77, 6.948, 19.822], [4.179, 9.49, 23.986], [2.485, 7.26, 19.912], [5.929, 9.807, 22.167], [5.926, 1.834, 21.977], [9.429, 9.807, 22.166], [7.701, 5.896, 20.199], [5.769, 8.101, 14.588], [0.747, 4.675, 18.663], [2.427, 8.34, 23.557], [4.175, 7.05, 23.924], [4.572, 5.468, 16.199], [9.429, 3.09, 23.559], [6.008, 0.162, 18.703], [4.178, 5.675, 22.456], [7.68, 4.24, 23.987], [7.68, 7.048, 23.927], [4.18, 1.8, 23.933], [9.39, 7.281, 19.85], [2.428, 4.559, 22.168], [2.36, 0.673, 18.473], [7.295, 0.983, 16.11], [9.429, 4.554, 22.164], [5.928, 3.09, 23.56], [9.429, 8.339, 23.558], [2.009, 6.238, 18.074], [0.678, 7.048, 23.931], [4.18, 0.428, 22.461], [2.422, 7.086, 21.973], [4.051, 5.93, 20.343], [0.679, 1.799, 23.932], [4.244, 8.418, 20.162], [7.778, 4.882, 18.155], [9.515, 2.114, 19.864], [2.43, 1.837, 21.978], [5.396, 8.039, 17.952], [0.728, 9.79, 18.578], [2.428, 3.092, 23.561], [0.694, 8.398, 20.073], [0.725, 5.881, 20.323], [2.523, 2.145, 19.821], [5.93, 4.557, 22.168], [5.929, 7.083, 21.975], [5.934, 1.982, 19.75], [4.296, 3.168, 19.697], [0.485, 0.649, 20.245], [7.871, 0.713, 20.35], [7.68, 0.425, 22.459], [0.678, 5.677, 22.457], [9.327, 0.834, 18.148], [5.793, 5.228, 18.522], [7.678, 1.798, 23.929], [0.68, 0.427, 22.46], [0.755, 3.229, 20.122], [7.68, 5.674, 22.457], [9.432, 7.082, 21.975], [5.928, 8.34, 23.557], [2.429, 9.811, 22.169], [9.743, 3.353, 18.084], [1.109, 6.355, 15.33], [4.273, 2.752, 15.685], [5.478, 7.12, 16.258], [1.861, 7.488, 16.51], [1.71, 0.574, 14.808], [7.631, 3.136, 19.483], [2.401, 3.554, 18.096], [9.401, 8.749, 18.391], [8.746, 8.824, 13.96], [8.762, 2.163, 16.652], [3.536, 7.872, 15.872], [7.184, 6.467, 16.663], [9.979, 2.17, 15.394], [5.096, 0.166, 14.278], [7.808, 3.776, 16.451], [3.435, 4.701, 13.66], [9.606, 4.782, 14.175], [4.302, 0.025, 16.774], [5.33, 1.226, 15.911]]}, "structure_after_r2SCAN": {"cell_angstrom": [10.5, 10.5, 29.0], "elements": "Si O Si O O O O O O Si O O O O Si Si O Si O Si O O O O Si O Si Si O O Si O O Si Si Si O O O Si O Si O O O Si Si Si Si O O O O O O O O O O O Si Si O O Si O O Si O O O O Hf O O O O O O O O O O O Hf Hf Hf O Hf O O O O O Hf Hf O O Hf O Hf O O O Hf O O O O Hf Hf O O Hf O O O O Hf Hf O O Hf Hf O O Hf O O Hf O O O Hf Hf O O O Hf O Hf O Hf O O O O Ta Ta Rb O O O Rb Ta O O O O O Rb Rb O Ta", "tags": "11101010110010101110000110000110000010011010110111100110111000100001110011112122211211121222111221212222121122212221211121121112211112211221222211111111111111111111", "positions_angstrom": [[4.948, 9.005, 13.355], [10.347, 1.233, 10.172], [2.576, 8.858, 11.331], [9.895, 1.526, 5.941], [6.373, 2.698, 11.992], [2.95, 8.216, 5.219], [3.683, 8.515, 12.465], [3.954, 6.67, 8.644], [9.058, 2.825, 11.944], [10.044, 1.493, 11.794], [7.539, 0.433, 5.173], [5.524, 9.154, 5.144], [1.465, 7.641, 11.5], [8.316, 4.594, 7.585], [6.566, 9.321, 10.754], [4.426, 3.384, 8.467], [3.808, 1.884, 12.118], [7.221, 4.537, 8.721], [2.175, 2.216, 10.118], [0.412, 2.685, 6.484], [1.203, 8.597, 7.13], [1.874, 0.763, 8.109], [1.94, 2.366, 6.068], [7.355, 5.978, 9.44], [8.103, 6.375, 10.817], [10.326, 4.081, 5.919], [7.068, 9.426, 5.614], [8.041, 10.284, 8.214], [0.317, 2.795, 8.113], [5.58, 8.437, 9.788], [2.334, 1.498, 11.567], [9.375, 7.399, 7.165], [2.1, 6.208, 6.714], [9.219, 7.242, 5.547], [4.06, 9.236, 5.874], [2.875, 1.327, 6.919], [1.052, 2.086, 12.402], [3.12, 4.274, 8.139], [8.546, 5.795, 5.222], [7.684, 3.477, 11.397], [6.233, 9.192, 12.419], [1.636, 7.568, 5.941], [7.711, 7.877, 11.149], [5.764, 4.244, 8.114], [7.635, 3.397, 9.794], [5.192, 1.875, 11.169], [8.265, 1.59, 6.05], [4.274, 8.243, 8.893], [0.575, 6.946, 10.298], [4.746, 2.889, 9.973], [7.703, 10.025, 9.762], [0.289, 7.352, 5.014], [3.415, 0.221, 5.875], [9.768, 6.175, 10.88], [3.048, 8.823, 9.795], [9.588, 9.929, 7.878], [7.662, 5.089, 11.826], [5.6, 0.384, 10.772], [9.628, 0.238, 12.598], [7.849, 1.303, 7.628], [10.303, 8.498, 7.928], [2.657, 5.803, 8.188], [1.501, 5.988, 9.359], [7.112, 9.356, 7.246], [8.732, 4.411, 6.041], [4.313, 8.902, 7.425], [8.168, 8.371, 5.013], [0.984, 1.713, 9.116], [2.104, 10.38, 11.62], [0.009, 8.182, 9.467], [4.19, 2.051, 7.564], [7.878, 3.098, 5.548], [3.06, 9.466, 18.413], [4.715, 2.034, 17.46], [8.505, 5.494, 18.004], [6.435, 7.948, 19.431], [-0.355, 3.822, 23.636], [-0.102, 8.739, 16.199], [3.146, 3.823, 23.636], [-0.354, 9.072, 23.636], [8.398, 1.413, 21.626], [3.054, 0.301, 20.01], [1.477, 8.223, 18.018], [6.646, 9.071, 23.635], [6.814, 9.591, 18.291], [3.34, 3.527, 17.247], [4.753, 6.559, 19.473], [3.148, 9.071, 23.636], [1.448, 6.833, 19.562], [4.897, 9.388, 21.816], [4.895, 1.415, 21.626], [8.398, 9.388, 21.815], [6.67, 5.497, 19.88], [5.19, 7.831, 14.497], [-0.268, 4.282, 18.338], [1.396, 7.921, 23.207], [3.143, 6.631, 23.574], [3.602, 5.042, 15.882], [8.397, 2.672, 23.208], [4.936, -0.267, 18.51], [3.147, 5.256, 22.106], [6.649, 3.822, 23.636], [6.649, 6.63, 23.576], [3.148, 1.381, 23.583], [8.308, 6.92, 19.465], [1.396, 4.14, 21.818], [1.352, 0.267, 18.098], [6.426, 0.296, 16.349], [8.398, 4.136, 21.814], [4.897, 2.671, 23.209], [8.398, 7.92, 23.207], [0.969, 5.839, 17.68], [-0.353, 6.63, 23.58], [3.148, 0.009, 22.11], [1.391, 6.667, 21.622], [3.006, 5.522, 19.988], [-0.352, 1.381, 23.582], [3.216, 8.008, 19.825], [6.727, 4.421, 17.872], [8.526, 1.687, 19.568], [1.398, 1.419, 21.628], [4.371, 7.607, 17.602], [-0.29, 9.389, 18.236], [1.397, 2.673, 23.211], [-0.353, 7.984, 19.707], [-0.261, 5.467, 19.978], [1.479, 1.719, 19.482], [4.898, 4.139, 21.818], [4.898, 6.664, 21.624], [4.909, 1.556, 19.471], [3.263, 2.727, 19.369], [-0.444, 0.249, 19.947], [6.91, 0.246, 19.95], [6.648, 0.006, 22.109], [-0.354, 5.258, 22.106], [8.522, 0.42, 17.872], [4.77, 4.794, 18.244], [6.647, 1.38, 23.578], [-0.352, 0.008, 22.109], [-0.268, 2.833, 19.799], [6.649, 5.255, 22.107], [8.4, 6.664, 21.624], [4.897, 7.921, 23.206], [1.398, 9.392, 21.819], [8.752, 2.943, 17.744], [0.122, 6.116, 14.925], [3.299, 2.277, 15.497], [4.554, 6.699, 15.945], [0.946, 7.144, 16.152], [0.939, 0.494, 14.772], [6.655, 2.697, 19.216], [1.371, 3.154, 17.762], [8.401, 8.36, 17.981], [8.696, 8.628, 13.713], [7.833, 1.722, 16.416], [2.629, 7.426, 15.445], [6.211, 5.939, 16.401], [8.931, 1.72, 15.065], [4.678, -0.071, 14.128], [6.713, 3.215, 16.193], [2.04, 4.815, 13.256], [8.245, 4.782, 14.491], [3.353, -0.418, 16.433], [4.464, 0.836, 15.795]]}, "run_times": ["melt and quench of 2 cells with the learned potential PET-MAD, 64 runs (164 atoms): 2,657 to 6,683 s each on 4 vCPUs (AMD EPYC, Intel Xeon).", "r²SCAN relaxation, 128 runs (164 atoms): 102 to 1,099 s each on 16 vCPUs (AMD EPYC, Intel Xeon).", "HSE06 single point, 4 runs (164 atoms): 450 to 1,037 s each on 16 vCPUs (AMD EPYC, Intel Xeon)."]}